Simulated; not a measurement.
{"formula": "TiBi4", "space_group": "P4/mcc", "property": "relaxed structure and formation energy", "method": {"name": "r²SCAN+rVV10", "program": "our DFT code"}, "notes": ["A learned potential took the relaxation's first steps, and DFT finished it. No distortion of lower symmetry was looked for, except any that an order of spins or orbitals brings, so the crystal may be unstable against one.", "The values with spin–orbit coupling rest on a further run, with no atom moved. All the others leave it out. In our tests on six compounds, our DFT code and VASP differed by 0.01 eV per atom on average in the coupling's effect on the formation energy.", "The hull is built from a list of measured and predicted phases of these elements, in the same method. Most of those were relaxed by a learned potential and then loosely by DFT, which in a few left the potential's cell as it was.", "In our tests the cohesive energies of 22 transition metals missed by 0.4 eV per atom on average, and a compound carries its elements' errors in proportion.", "Without spin–orbit coupling, which lowers free atoms of Tl, Pb, Bi and Po, the cohesive energy is too high.", "The states at the Fermi level are averaged over about 0.1 eV."], "values": {"formation_energy_eV_per_atom": -0.053, "energy_above_hull_meV_per_atom": 70, "cohesive_energy_eV_per_atom": 3.07, "band_gap_eV": 0.0, "states_at_fermi_level_per_eV_per_atom": 0.68, "unenhanced_sommerfeld_coefficient_mJ_per_K2_per_mol_of_atoms": 1.6, "density_g_per_cm3": 10.05, "volume_Å3_per_atom": 29.2, "magnetic_order": "none", "formation_energy_with_spin_orbit_eV_per_atom": -0.042, "band_gap_with_spin_orbit_eV": 0.0, "states_at_fermi_level_with_spin_orbit_per_eV_per_atom": 0.59, "dimensions_of_bonding": 3, "is_polar": false, "nearest_neighbours_Å": {"Ti–Ti": 2.84, "Ti–Bi": 2.97}, "neighbours": {"Ti": "2 Ti at 2.84 Å and 8 Bi at 2.97 Å", "Bi": "2 Ti at 2.97 Å (57° apart) and 3 Bi (1 at 3.29 and 2 at 3.36 Å)"}, "lowest_mixture_of_other_formulas": [{"formula": "TiBi2", "space_group": "I4/mcm", "share_of_atoms": 0.6, "formation_energy_eV_per_atom": -0.205, "structure_is_by_analogy": true}, {"formula": "Bi", "share_of_atoms": 0.4}], "energy_above_that_mixture_meV_per_atom": 70}, "structure": {"cell": {"a": 7.169, "c": 5.682}, "sites": [["Ti", "2a", 0, 0, 0.25], ["Bi", "8m", 0.1533, 0.3296, 0]], "relaxed_in": "r²SCAN+rVV10", "before_relaxation": {"source": "a calculated one, made by putting other elements into a structure from the Materials Project or the Crystallography Open Database and relaxing it with the learned potential PET-OMat", "space_group": "P4/mcc", "cell": {"a": 7.427, "c": 5.602}, "sites": [["Ti", "2a", 0, 0, 0.25], ["Bi", "8m", 0.1517, 0.3257, 0]]}}, "notes_on_the_results": {"notes": ["The formation energy is relative to ω-Ti (lower in r²SCAN+rVV10 than its usual form) and rhombohedral Bi.", "Another structure of this formula, one from Alexandria in space group Ibam, lies 7 meV per atom above the crystal.", "No lower state came from starting with parallel or opposed spins."], "on_the_method": {"known_error": "On compounds with a large volume per atom in our tests, it missed measured formation enthalpies by 0.06 eV per atom and volumes by 1.7% on average. Its competing phases and elements may have used any of our builds. Put on one zero, their energies agreed within 0.13 meV per atom in nine of ten, but about one magnetic run in fifty ended in another state."}}, "run_times": {"relaxation_and_ground_state": ["Our DFT code, r²SCAN+rVV10 single point, 4 runs (10 atoms): from 12 s (175 k-points, light settings) to 16 s (300 k-points) on 4 vCPUs (AMD EPYC), summing to 54 s.", "Our DFT code, r²SCAN+rVV10 single point, 7 runs (spin-polarised, light settings): from 7 s (10 atoms, 175 k-points) to 17 s (20 atoms, 64 k-points) on 16 vCPUs (AMD EPYC), summing to 82 s.", "Our DFT code, r²SCAN+rVV10 relaxation, 2 runs (10 atoms, 5 steps): 10 s (175 k-points) and 13 s (300 k-points) on 16 vCPUs (AMD EPYC).", "Our DFT code, r²SCAN+rVV10 single point with band energies (10 atoms, 160 k-points, bands at 98 k-points): 11 s on 16 vCPUs (AMD EPYC).", "Our DFT code, r²SCAN+rVV10 single point with density of states (10 atoms, 64 k-points, 512-point k-mesh for the density of states): 11 s on 16 vCPUs (AMD EPYC).", "Our DFT code, r²SCAN+rVV10+SOC single point with density of states (10 atoms, 64 k-points, 512-point k-mesh for the density of states): 22 s on 16 vCPUs (AMD EPYC).", "Together these used 43 vCPU-minutes."]}}